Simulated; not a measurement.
{"formula": "MnNiSb", "space_group": "F-43m", "property": "relaxed structure and ground state", "method": {"name": "revPBE+D3", "program": "dft", "in_general": "The crystal is relaxed with density functional theory in a plane-wave PAW code, using revPBE+D3, with spin. That is revPBE, a GGA functional, with the D3(BJ) correction for dispersion forces. DFT starts from a learned potential's guess (PET-MAD or PET-OMat) where that lies near the starting structure, and from the starting structure too where the guess goes far. A few collinear magnetic orders are tried wherever a moment survives, and the relaxation keeps the starting symmetry unless such an order lowers it. All this is at 0 K, for perfectly ordered crystals, without zero-point energy, spin–orbit coupling or a Hubbard U."}, "caution": "Some of these results are doubtful; see the notes after them.", "values": {"volume_Å3_per_atom": 16.42, "density_g_per_cm3": 7.93, "formation_energy_eV_per_atom": -0.213, "band_gap_eV": 0.0, "magnetic_order": "ferromagnetic", "net_spin_moment_μB_per_formula_unit": 4.0, "largest_atomic_spin_moment_μB": 3.57}, "structure": {"cell": {"a": 5.819}, "sites": [["Mn", "4a", 0, 0, 0], ["Ni", "4c", 0.25, 0.25, 0.25], ["Sb", "4b", 0.5, 0.5, 0.5]], "relaxed_in": "revPBE+D3", "starting_structure": "a measured one from the Crystallography Open Database", "before_relaxation": {"space_group": "F-43m", "cell": {"a": 5.927}, "sites": [["Mn", "4a", 0, 0, 0], ["Ni", "4c", 0.25, 0.25, 0.25], ["Sb", "4b", 0.5, 0.5, 0.5]]}}, "measured": ["Measured at an unlisted temperature: a = 5.927 Å (Otto et al., Journal of Physics: Condensed Matter 1, 2341, 1989; COD 1538915). The relaxed volume is 5.4% smaller."], "notes_on_the_results": {"notes": ["Relaxed MnNiSb: space group F-43m, 3 atoms in the primitive cell, 16.42 Å³ per atom, 7.93 g/cm³", "Neighbours: Mn has 4 Ni at 2.52 Å and 6 Sb at 2.91 Å. Ni has 4 Mn at 2.52 Å and 4 Sb at 2.52 Å. Sb has 4 Ni at 2.52 Å and 6 Mn at 2.91 Å.", "Formation energy: −0.213 eV per atom, from antiferromagnetic γ-Mn (space group I4/mmm, not its usual form), ferromagnetic fcc Ni (space group Fm-3m) and rhombohedral Sb (space group R-3m).", "D3's coefficients for Ni aren't steady in this crystal. As its lengths go from 85% to 102%, their change moves D3's energy by 8.9 meV per atom, by the program s-dftd3. In our tests of HSE06+D3, crystals in which it moved by over 8 meV per atom typically came out 2% larger in volume than in r²SCAN+rVV10, and others 3% smaller. So this cell and its energy may be false.", "Magnetism: ferromagnetic, with a net moment of 4.00 μB per formula unit (μ₀M = 0.946 T). The moments within atomic spheres, whose radii are about 0.4 of each atom's shortest bond and so grow with it, are Mn 3.57, Ni 0.30, Sb −0.04 μB.", "This is the lowest state found from six collinear starts. On the structure relaxed from parallel spins, rougher runs with fewer k-points give the states these energies in meV per Mn, by the share of Mn–Mn pairs that are opposed: parallel, 0; 1/4 at 4.12 Å and half at 5.82 Å, +92; 2/3 at 4.12 Å and none at 5.82 Å, +189; 2/3 at 4.12 Å and 1/3 at 5.82 Å, +216. With each relaxed and with the full k-points, the best other state of short period lies 193 meV per Mn higher. An order that turns over less often, as with two layers up and two down, or unevenly, as with one spin in four, lies closer to parallel spins, at +92 meV per Mn in the rougher runs, but isn't counted as the best other state. The list leaves out further states, from +228 up.", "Band gap (revPBE+D3): none, so it is a metal. The density of states at the Fermi level, averaged over about 0.1 eV, is 0.24 per eV per atom. Its spin polarisation is 100%, in favour of the majority spin. It is a half-metal: the minority spin has a gap of 0.57 eV, with the Fermi level 0.30 eV above the gap's lower edge."], "on_the_method": {"caveats": ["D3's coefficients for Ni aren't steady in this crystal. As its lengths go from 85% to 102%, their change moves D3's energy by 8.9 meV per atom, by the program s-dftd3. In our tests of HSE06+D3, crystals in which it moved by over 8 meV per atom typically came out 2% larger in volume than in r²SCAN+rVV10, and others 3% smaller. So this cell and its energy may be false.", "D3's coefficients change steeply with this crystal's size, which may have given it a false cell, energy, modulus or magnetic order."]}}, "run_times": {"this_calculation": ["revPBE+D3 single point, 10 runs (spin-polarised): from 2 s (3 atoms, 6×6×6 k-mesh) to 32 s (6 atoms, 864 k-points) on 4 vCPUs (AMD EPYC), summing to 1.7 min.", "revPBE+D3 relaxation, 3 runs (spin-polarised): from 11 s (3 atoms, 9×9×9 k-mesh, 4 steps) to 49 s (6 atoms, 392 k-points, 4 steps) on 4 vCPUs (AMD EPYC), summing to 89 s.", "revPBE+D3 single point with band energies, 2 runs (3 atoms, 16×16×16 k-mesh, spin-polarised): 14 s (bands at 22 k-points) and 18 s (bands at 145 k-points) on 4 vCPUs (AMD EPYC).", "s-dftd3, D3 dispersion energies at several volumes (3 atoms): 1 s on 4 vCPUs (Intel Xeon).", "Together these used 15 vCPU-minutes."]}}